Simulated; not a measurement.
{"series": "on α-cristobalite SiO₂(101) with 4.9 single silanols per nm²: first SbCl₃ binds at O–H and loses Cl as HCl; and in this step a molecule binds to the grafted group, whose Cl leaves with one SiMe₃", "what_changes": "the molecule", "about": "These values are gathered from the members' own records, and the series may have further members that aren't given here. A pair of members is compared in the methods that have both. The methods disagree on it if two put it in opposite orders, each by more than any stated margin, and it's otherwise too close to tell if one is within that margin. Signs are counted likewise. A percentage is null where the mean size is within the margin. Agreement between methods doesn't show that they're right.", "quantities": [{"quantity": "the barrier from the lowest earlier minimum on the surface to the saddle, in eV", "methods_and_checks": ["Plane-wave PAW DFT on slabs in the DFT code, with no zero-point terms. A learned potential proposed the structures, r²SCAN+rVV10 converged them, and any other method is a single point on those. This sort of step hasn't been checked against measurements. Where 17 of our saddles' energies from the gas were set against experiments, mostly for small molecules on silicon and metals, r²SCAN+rVV10 was off by 0.38 eV on average (70% of their mean size), and too low in 16. On the same structures the error was 0.30 eV (55%) in rev-vdW-DF2, 0.28 eV (51%) in RPBE. RPBE has no dispersion term, so can put a state that dispersion binds, as it does a large adsorbed molecule, far too high. The methods' agreement is therefore also counted without it."], "members": [{"member": "Sb(SiMe₃)₃", "r²SCAN+rVV10": 0.92, "HSE06-D3(BJ)": 0.93, "rev-vdW-DF2": 0.83, "RPBE": 0.76, "ωB97M-V": 0.88}, {"member": "Se(SiMe₃)₂", "note": "Its own record lists a doubt.", "r²SCAN+rVV10": 1.18, "HSE06-D3(BJ)": 1.21, "rev-vdW-DF2": 1.11, "RPBE": 1.34, "ωB97M-V": 1.28}, {"member": "Te(SiMe₃)₂", "r²SCAN+rVV10": 0.92, "HSE06-D3(BJ)": 0.87, "rev-vdW-DF2": 0.82, "RPBE": 0.95, "ωB97M-V": 1.01}], "agreement": {"margin": 0.03, "all methods but RPBE": {"on_each_member's_sign": {"agree": 3, "disagree": 0}, "on_each_pair's_order": {"agree": 2, "disagree": 1}}, "all methods": {"on_each_member's_sign": {"agree": 3, "disagree": 0}, "on_each_pair's_order": {"agree": 2, "disagree": 1}}, "HSE06-D3(BJ) against r²SCAN+rVV10": {"on_each_member's_sign": {"agree": 3, "disagree": 0}, "on_each_pair's_order": {"agree": 2, "disagree": 0, "too_close_to_tell": 1}, "mean_difference": -0.00333, "mean_absolute_difference_as_percent_of_the_mean_size": 3.0, "mean_absolute_difference_in_changes_between_members_as_percent_of_their_mean_size": 30.8}, "rev-vdW-DF2 against r²SCAN+rVV10": {"on_each_member's_sign": {"agree": 3, "disagree": 0}, "on_each_pair's_order": {"agree": 2, "disagree": 0, "too_close_to_tell": 1}, "mean_difference": -0.0867, "mean_absolute_difference_as_percent_of_the_mean_size": 8.6, "mean_absolute_difference_in_changes_between_members_as_percent_of_their_mean_size": 11.5}, "ωB97M-V against r²SCAN+rVV10": {"on_each_member's_sign": {"agree": 3, "disagree": 0}, "on_each_pair's_order": {"agree": 2, "disagree": 0, "too_close_to_tell": 1}, "mean_difference": 0.05, "mean_absolute_difference_as_percent_of_the_mean_size": 7.6, "mean_absolute_difference_in_changes_between_members_as_percent_of_their_mean_size": 53.8}, "RPBE against r²SCAN+rVV10": {"on_each_member's_sign": {"agree": 3, "disagree": 0}, "on_each_pair's_order": {"agree": 2, "disagree": 0, "too_close_to_tell": 1}, "mean_difference": 0.01, "mean_absolute_difference_as_percent_of_the_mean_size": 11.6, "mean_absolute_difference_in_changes_between_members_as_percent_of_their_mean_size": 123.1}}}, {"quantity": "the largest rise on the whole way from the reactants to the products, any desorption included, in eV", "methods_and_checks": ["Plane-wave PAW DFT on slabs in the DFT code, with no zero-point terms. A learned potential proposed the structures, r²SCAN+rVV10 converged them, and any other method is a single point on those. This sort of step hasn't been checked against measurements. Where 17 of our saddles' energies from the gas were set against experiments, mostly for small molecules on silicon and metals, r²SCAN+rVV10 was off by 0.38 eV on average (70% of their mean size), and too low in 16. On the same structures the error was 0.30 eV (55%) in rev-vdW-DF2, 0.28 eV (51%) in RPBE. RPBE has no dispersion term, so can put a state that dispersion binds, as it does a large adsorbed molecule, far too high. The methods' agreement is therefore also counted without it."], "members": [{"member": "Sb(SiMe₃)₃", "r²SCAN+rVV10": 0.92, "HSE06-D3(BJ)": 0.93, "rev-vdW-DF2": 0.83, "RPBE": 1.24, "ωB97M-V": 0.88}, {"member": "Se(SiMe₃)₂", "note": "Its own record lists a doubt.", "r²SCAN+rVV10": 1.18, "HSE06-D3(BJ)": 1.21, "rev-vdW-DF2": 1.11, "RPBE": 1.62, "ωB97M-V": 1.28}, {"member": "Te(SiMe₃)₂", "r²SCAN+rVV10": 0.92, "HSE06-D3(BJ)": 0.87, "rev-vdW-DF2": 0.82, "RPBE": 1.26, "ωB97M-V": 1.01}], "agreement": {"margin": 0.03, "all methods but RPBE": {"on_each_member's_sign": {"agree": 3, "disagree": 0}, "on_each_pair's_order": {"agree": 2, "disagree": 1}}, "all methods": {"on_each_member's_sign": {"agree": 3, "disagree": 0}, "on_each_pair's_order": {"agree": 2, "disagree": 1}}, "HSE06-D3(BJ) against r²SCAN+rVV10": {"on_each_member's_sign": {"agree": 3, "disagree": 0}, "on_each_pair's_order": {"agree": 2, "disagree": 0, "too_close_to_tell": 1}, "mean_difference": -0.00333, "mean_absolute_difference_as_percent_of_the_mean_size": 3.0, "mean_absolute_difference_in_changes_between_members_as_percent_of_their_mean_size": 30.8}, "rev-vdW-DF2 against r²SCAN+rVV10": {"on_each_member's_sign": {"agree": 3, "disagree": 0}, "on_each_pair's_order": {"agree": 2, "disagree": 0, "too_close_to_tell": 1}, "mean_difference": -0.0867, "mean_absolute_difference_as_percent_of_the_mean_size": 8.6, "mean_absolute_difference_in_changes_between_members_as_percent_of_their_mean_size": 11.5}, "ωB97M-V against r²SCAN+rVV10": {"on_each_member's_sign": {"agree": 3, "disagree": 0}, "on_each_pair's_order": {"agree": 2, "disagree": 0, "too_close_to_tell": 1}, "mean_difference": 0.05, "mean_absolute_difference_as_percent_of_the_mean_size": 7.6, "mean_absolute_difference_in_changes_between_members_as_percent_of_their_mean_size": 53.8}, "RPBE against r²SCAN+rVV10": {"on_each_member's_sign": {"agree": 3, "disagree": 0}, "on_each_pair's_order": {"agree": 2, "disagree": 0, "too_close_to_tell": 1}, "mean_difference": 0.367, "mean_absolute_difference_as_percent_of_the_mean_size": 36.4, "mean_absolute_difference_in_changes_between_members_as_percent_of_their_mean_size": 46.2}}}, {"quantity": "the saddle's energy from the gas, in eV", "methods_and_checks": ["Plane-wave PAW DFT on slabs in the DFT code, with no zero-point terms. A learned potential proposed the structures, r²SCAN+rVV10 converged them, and any other method is a single point on those. This sort of step hasn't been checked against measurements. Where 17 of our saddles' energies from the gas were set against experiments, mostly for small molecules on silicon and metals, r²SCAN+rVV10 was off by 0.38 eV on average (70% of their mean size), and too low in 16. On the same structures the error was 0.30 eV (55%) in rev-vdW-DF2, 0.28 eV (51%) in RPBE. RPBE has no dispersion term, so can put a state that dispersion binds, as it does a large adsorbed molecule, far too high. The methods' agreement is therefore also counted without it."], "members": [{"member": "Sb(SiMe₃)₃", "r²SCAN+rVV10": -0.16, "HSE06-D3(BJ)": -0.39, "rev-vdW-DF2": -0.13, "RPBE": 1.24, "ωB97M-V": -0.14}, {"member": "Se(SiMe₃)₂", "note": "Its own record lists a doubt.", "r²SCAN+rVV10": 0.15, "HSE06-D3(BJ)": 0.0, "rev-vdW-DF2": 0.15, "RPBE": 1.62, "ωB97M-V": 0.21}, {"member": "Te(SiMe₃)₂", "r²SCAN+rVV10": -0.09, "HSE06-D3(BJ)": -0.33, "rev-vdW-DF2": -0.12, "RPBE": 1.26, "ωB97M-V": -0.05}], "agreement": {"margin": 0.03, "all methods but RPBE": {"on_each_member's_sign": {"agree": 2, "disagree": 0, "too_close_to_tell": 1}, "on_each_pair's_order": {"agree": 2, "disagree": 0, "too_close_to_tell": 1}}, "all methods": {"on_each_member's_sign": {"agree": 0, "disagree": 2, "too_close_to_tell": 1}, "on_each_pair's_order": {"agree": 2, "disagree": 0, "too_close_to_tell": 1}}, "HSE06-D3(BJ) against r²SCAN+rVV10": {"on_each_member's_sign": {"agree": 2, "disagree": 0, "too_close_to_tell": 1}, "on_each_pair's_order": {"agree": 3, "disagree": 0}, "mean_difference": -0.207, "mean_absolute_difference_as_percent_of_the_mean_size": 155.0, "mean_absolute_difference_in_changes_between_members_as_percent_of_their_mean_size": 29.0}, "rev-vdW-DF2 against r²SCAN+rVV10": {"on_each_member's_sign": {"agree": 3, "disagree": 0}, "on_each_pair's_order": {"agree": 2, "disagree": 0, "too_close_to_tell": 1}, "mean_difference": 0.0, "mean_absolute_difference_as_percent_of_the_mean_size": 15.0, "mean_absolute_difference_in_changes_between_members_as_percent_of_their_mean_size": 19.4}, "ωB97M-V against r²SCAN+rVV10": {"on_each_member's_sign": {"agree": 3, "disagree": 0}, "on_each_pair's_order": {"agree": 3, "disagree": 0}, "mean_difference": 0.04, "mean_absolute_difference_as_percent_of_the_mean_size": 30.0, "mean_absolute_difference_in_changes_between_members_as_percent_of_their_mean_size": 12.9}, "RPBE against r²SCAN+rVV10": {"on_each_member's_sign": {"agree": 1, "disagree": 2}, "on_each_pair's_order": {"agree": 2, "disagree": 0, "too_close_to_tell": 1}, "mean_difference": 1.41, "mean_absolute_difference_as_percent_of_the_mean_size": 1055.0, "mean_absolute_difference_in_changes_between_members_as_percent_of_their_mean_size": 38.7}}}, {"quantity": "the adsorption energy, in eV", "methods_and_checks": ["Plane-wave PAW DFT on slabs in the DFT code, with no zero-point terms. A learned potential proposed the structures, r²SCAN+rVV10 converged them, and any other method is a single point on those. This sort of step hasn't been checked against measurements. Where 17 of our saddles' energies from the gas were set against experiments, mostly for small molecules on silicon and metals, r²SCAN+rVV10 was off by 0.38 eV on average (70% of their mean size), and too low in 16. On the same structures the error was 0.30 eV (55%) in rev-vdW-DF2, 0.28 eV (51%) in RPBE. RPBE has no dispersion term, so can put a state that dispersion binds, as it does a large adsorbed molecule, far too high. The methods' agreement is therefore also counted without it."], "members": [{"member": "Sb(SiMe₃)₃", "r²SCAN+rVV10": -1.08, "HSE06-D3(BJ)": -1.32, "rev-vdW-DF2": -0.96, "RPBE": 0.48, "ωB97M-V": -1.02}, {"member": "Se(SiMe₃)₂", "note": "Its own record lists a doubt.", "r²SCAN+rVV10": -1.03, "HSE06-D3(BJ)": -1.21, "rev-vdW-DF2": -0.96, "RPBE": 0.28, "ωB97M-V": -1.07}, {"member": "Te(SiMe₃)₂", "r²SCAN+rVV10": -1.01, "HSE06-D3(BJ)": -1.2, "rev-vdW-DF2": -0.94, "RPBE": 0.31, "ωB97M-V": -1.06}], "agreement": {"margin": 0.03, "all methods but RPBE": {"on_each_member's_sign": {"agree": 3, "disagree": 0}, "on_each_pair's_order": {"agree": 0, "disagree": 2, "too_close_to_tell": 1}}, "all methods": {"on_each_member's_sign": {"agree": 0, "disagree": 3}, "on_each_pair's_order": {"agree": 0, "disagree": 2, "too_close_to_tell": 1}}, "HSE06-D3(BJ) against r²SCAN+rVV10": {"on_each_member's_sign": {"agree": 3, "disagree": 0}, "on_each_pair's_order": {"agree": 2, "disagree": 0, "too_close_to_tell": 1}, "mean_difference": -0.203, "mean_absolute_difference_as_percent_of_the_mean_size": 19.6, "mean_absolute_difference_in_changes_between_members_as_percent_of_their_mean_size": 85.7}, "rev-vdW-DF2 against r²SCAN+rVV10": {"on_each_member's_sign": {"agree": 3, "disagree": 0}, "on_each_pair's_order": {"agree": 0, "disagree": 0, "too_close_to_tell": 3}, "mean_difference": 0.0867, "mean_absolute_difference_as_percent_of_the_mean_size": 8.3, "mean_absolute_difference_in_changes_between_members_as_percent_of_their_mean_size": 71.4}, "ωB97M-V against r²SCAN+rVV10": {"on_each_member's_sign": {"agree": 3, "disagree": 0}, "on_each_pair's_order": {"agree": 0, "disagree": 2, "too_close_to_tell": 1}, "mean_difference": -0.01, "mean_absolute_difference_as_percent_of_the_mean_size": 4.8, "mean_absolute_difference_in_changes_between_members_as_percent_of_their_mean_size": 157.1}, "RPBE against r²SCAN+rVV10": {"on_each_member's_sign": {"agree": 0, "disagree": 3}, "on_each_pair's_order": {"agree": 0, "disagree": 2, "too_close_to_tell": 1}, "mean_difference": 1.4, "mean_absolute_difference_as_percent_of_the_mean_size": 134.3, "mean_absolute_difference_in_changes_between_members_as_percent_of_their_mean_size": 357.1}}}, {"quantity": "the reaction energy, in eV", "methods_and_checks": ["Plane-wave PAW DFT on slabs in the DFT code, with no zero-point terms. A learned potential proposed the structures, r²SCAN+rVV10 converged them, and any other method is a single point on those. This sort of step hasn't been checked against measurements. Where 17 of our saddles' energies from the gas were set against experiments, mostly for small molecules on silicon and metals, r²SCAN+rVV10 was off by 0.38 eV on average (70% of their mean size), and too low in 16. On the same structures the error was 0.30 eV (55%) in rev-vdW-DF2, 0.28 eV (51%) in RPBE. RPBE has no dispersion term, so can put a state that dispersion binds, as it does a large adsorbed molecule, far too high. The methods' agreement is therefore also counted without it."], "members": [{"member": "Sb(SiMe₃)₃", "r²SCAN+rVV10": -1.01, "HSE06-D3(BJ)": -1.15, "rev-vdW-DF2": -0.92, "RPBE": -0.42, "ωB97M-V": -1.05}, {"member": "Se(SiMe₃)₂", "note": "Its own record lists a doubt.", "r²SCAN+rVV10": -0.68, "HSE06-D3(BJ)": -0.75, "rev-vdW-DF2": -0.63, "RPBE": -0.15, "ωB97M-V": -0.68}, {"member": "Te(SiMe₃)₂", "r²SCAN+rVV10": -0.79, "HSE06-D3(BJ)": -0.89, "rev-vdW-DF2": -0.76, "RPBE": -0.31, "ωB97M-V": -0.8}], "agreement": {"margin": 0.03, "all methods but RPBE": {"on_each_member's_sign": {"agree": 3, "disagree": 0}, "on_each_pair's_order": {"agree": 3, "disagree": 0}}, "all methods": {"on_each_member's_sign": {"agree": 3, "disagree": 0}, "on_each_pair's_order": {"agree": 3, "disagree": 0}}, "HSE06-D3(BJ) against r²SCAN+rVV10": {"on_each_member's_sign": {"agree": 3, "disagree": 0}, "on_each_pair's_order": {"agree": 3, "disagree": 0}, "mean_difference": -0.103, "mean_absolute_difference_as_percent_of_the_mean_size": 12.5, "mean_absolute_difference_in_changes_between_members_as_percent_of_their_mean_size": 21.2}, "rev-vdW-DF2 against r²SCAN+rVV10": {"on_each_member's_sign": {"agree": 3, "disagree": 0}, "on_each_pair's_order": {"agree": 3, "disagree": 0}, "mean_difference": 0.0567, "mean_absolute_difference_as_percent_of_the_mean_size": 6.9, "mean_absolute_difference_in_changes_between_members_as_percent_of_their_mean_size": 18.2}, "ωB97M-V against r²SCAN+rVV10": {"on_each_member's_sign": {"agree": 3, "disagree": 0}, "on_each_pair's_order": {"agree": 3, "disagree": 0}, "mean_difference": -0.0167, "mean_absolute_difference_as_percent_of_the_mean_size": 2.0, "mean_absolute_difference_in_changes_between_members_as_percent_of_their_mean_size": 12.1}, "RPBE against r²SCAN+rVV10": {"on_each_member's_sign": {"agree": 3, "disagree": 0}, "on_each_pair's_order": {"agree": 3, "disagree": 0}, "mean_difference": 0.533, "mean_absolute_difference_as_percent_of_the_mean_size": 64.5, "mean_absolute_difference_in_changes_between_members_as_percent_of_their_mean_size": 33.3}}}]}